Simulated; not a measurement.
{"formula": "CaHBr", "space_group": "Cmcm", "property": "refractive index and optical absorption", "method": {"name": "r²SCAN+rVV10 by independent particles, moved to HSE06's gap, without excitons, local fields, phonons or spin–orbit coupling", "program": "dft", "known_error": "In our tests on 54 crystals with direct gaps over 1.2 eV, it missed the refractive index measured below the gap by 3% on average, while Abbe numbers were about a quarter too high, and absorption near the edge was often only half the measured."}, "notes": ["Local fields would lower the index and the absorption most for light polarised perpendicular to its layers. In our tests on four layered semiconductors, that index less the one within the layers was 0.2 to 0.6 too high, so a large birefringence may be half the real one, and a small one many times too small or of the wrong sign.", "The onsets rest on HSE06's gap, which is too narrow in such halides, and leave out excitons, which lower a real edge and so take back part of that error. In our tests on five, that gap lay from 1.5 eV under the measured edge of absorption to 0.3 above it.", "The remaining notes are on the crystal's structure and ground state.", "The gap in r²SCAN+rVV10 is typically 20 to 30% too narrow, by our tests."], "caution": "The crystal's structure or ground state is in some doubt; see the notes after the results.", "values": {"refractive_index_at_long_wavelengths": 1.85, "electronic_permittivity": 3.42, "refractive_index_at_589_nm": 1.89, "refractive_index_at_589_nm_by_polarisation": {"along a": 1.9, "along b": 1.87, "along c": 1.9}, "birefringence_at_long_wavelengths": 0.035, "birefringence_at_589_nm": 0.033, "abbe_number": 30, "onset_of_direct_absorption_at_1_per_μm_eV": 5.4, "onset_above_band_gap_eV": 0.0, "onset_of_direct_absorption_at_10_per_μm_eV": 5.98, "direct_absorption_at_589_nm_per_μm": 0, "efficiency_of_an_ideal_solar_cell_0.5_μm_thick_by_direct_absorption_percent": 0.0}, "structure": {"cell": {"a": 3.79, "b": 17.481, "c": 3.801}, "sites": [["Ca", "4c", 0, 0.1759, 0.25], ["H", "4c", 0, 0.7501, 0.25], ["Br", "4c", 0, 0.4018, 0.25]], "relaxed_in": "r²SCAN+rVV10", "starting_structure": "a calculated one from the Alexandria database"}, "ground_state": {"method": "r²SCAN+rVV10", "program": "dft", "energy_above_hull_meV_per_atom": 17, "magnetic_order": "none"}, "notes_on_the_results": {"notes": ["Every transition is moved up by 0.73 eV, which makes the least direct gap 5.40 eV, as in HSE06. That is also its band gap.", "The transition across r²SCAN+rVV10's least direct gap, at Γ, is allowed: its Kane energy 2|p|²/m is 1.24 eV, as a mean over polarisations (0.00 along a, 3.7 along b and 0.00 along c).", "Some polarisation reaches 1 per μm at 5.40 eV, and at 6.04 eV all of them do, a spread of 0.64 eV. By axis, it is first reached at 6.04 eV along a, 5.40 eV along b and 6.02 eV along c.", "Up to 12 eV, the mean ε₂, smoothed by 0.1 eV, has peaks of 7.5 at 6.8 eV and 5.4 at 8.3 eV.", "The remaining notes are on the crystal's structure and ground state.", "The crystal lies 17 meV per atom above another structure of this formula, a measured one (COD 9009166) in space group P4/nmm."]}, "run_times": {"this_property": ["HSE06 single point with band energies (6 atoms, 60 k-points, bands at 7 k-points): 7 s on 16 vCPUs (Intel Xeon).", "r²SCAN+rVV10 single point with independent-particle optics (6 atoms, 160 k-points, 80-point k-mesh for the optics, 53 bands, k·p interpolation between the k-points): 21 s on 4 vCPUs (Intel Xeon).", "r²SCAN+rVV10 single point with independent-particle optics (6 atoms, 160 k-points, 1 k-point for the optics, 25 empty bands): 10 s on 4 vCPUs (Intel Xeon).", "Together these used 3.9 vCPU-minutes."]}}